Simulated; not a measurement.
{"fragment": "AlCl4", "formula": "AlCl4", "face": "Al₃Ta(110)", "about": "Part of a network of reactions for the thermal atomic layer deposition of Al3Ta on itself. The slab was cut from the crystal at rev-vdW-DF2's lattice (a = 3.846, c = 8.550 Å), and is 8.1 Å thick, with its lowest 57% of atoms held and Al outermost. In rev-vdW-DF2 it had the lowest surface energy of 23 endings of 9 low-index faces that aren't polar, each in its smallest cell, at chemical potentials midway between those of the film's equilibria with its two neighbouring solids. In rev-vdW-DF2's tests of this slab with Cl, CO and an adatom, a finer k-mesh than the energies' moved an energy of adsorption by up to 0.01 eV (0.7%), a wider cell (where the site was the same) by 0.01 eV (0.6%), and more held layers by 0.04 eV (2.3%), where the percentages are of those energies' mean size.", "method": "Plane-wave PAW DFT. rev-vdW-DF2 made the structures and vibrations, from starts that learned potentials proposed, and r²SCAN+rVV10, optB88-vdW and RPBE are single points on those structures. optB88-vdW is close kin to rev-vdW-DF2, so their agreement shows little, and RPBE has no dispersion, so it binds large fragments too weakly. A star marks what is adsorbed. Each fragment is alone in its cell on a clean face, where a film that grows is crowded and rough. Energies are electronic, with no zero-point energy unless they say so. The slab is Al66Ta18, with its lowest 48 atoms held, in a cell of 1.40 nm² by 27.5 Å, with a dipole correction. Its k-mesh is 2×2 shifted for structures and 3×3 for energies, which are extrapolated from a Gaussian smearing of 0.2 eV. Each energy had a search for lower electronic states. rev-vdW-DF2's also tested for a magnet, and the other methods have spin only where it found one. Free molecules and solids were relaxed in rev-vdW-DF2 too, in cells and meshes of their own, and each method has one cutoff for them and the slab. Atoms count as bonded within 1.22 times the sum of their covalent radii plus 0.1 Å, and hollows of different stacking aren't told apart. Wavenumbers are with the slab held still, so by the reduced mass the stretch of a bond to one of its atoms is too low, by up to about half where that atom is much the lighter.", "search": "The learned potential PET-MAD relaxed 112 starts, which were made by docking it at random sites. It then tried 96 changes to the lowest. Another learned potential relaxed 144 more starts. DFT relaxed 2 of the proposed structures.", "known_errors": ["Against 9 binding energies of H, O and small molecules on Ru, Rh and Ir, derived from measurements, the mean absolute error was 0.33 eV (29% of the mean size) in rev-vdW-DF2, 0.49 (43%) in r²SCAN+rVV10, 0.33 (29%) in optB88-vdW and 0.29 (25%) in RPBE. In rev-vdW-DF2, all of them were too strong. RPBE's error is mostly that of NH₃ and two alkanes, which it binds too weakly or not at all. In rev-vdW-DF2, 7 differences between them of over 0.2 eV (0.61 on average) were 25% off, and 100% had the right sign. So rev-vdW-DF2 missed our pass mark (0.2 eV and 25%, with differences under 50% off and 85% right in sign). Trends between faces are barely tested. No measured case had a halogen, a precursor or a large ligand, or was on Mo or a compound.", "In all 26 whole reactions that were checked against tabulated enthalpies (of metal halides, carbonyls and RuO₄), all four methods put the way from the gaseous precursor to the film too far uphill, by a mean 1.6 to 1.9 eV a molecule (47% to 57% of the mean size). Their spread doesn't show this error, and how it's shared among the steps is unknown.", "A random 75 early fragments were searched again, about three times as hard and from another seed. In rev-vdW-DF2 that found a state over 0.1 eV lower (3% of a mean formation energy) in 6 of them, by at most 0.8 eV. The larger ones among them had had about 50 to 65 starts on PET-MAD, where later ones have 112."], "first_starts_that_became_something_else_on_PET-MAD": {"AlCl3* + Cl*": 21, "AlCl2* + 2 Cl*": 1}, "formation_energy_eV": {"reaction": "Al(solid) + 4 HCl(g) → AlCl4* + 2 H2(g)", "rev-vdW-DF2": -6.78, "r²SCAN+rVV10": -7.04, "optB88-vdW": -7.09, "RPBE": -5.34, "range": "1.75 eV, 27% of their mean size (0.31 eV without RPBE)", "signs": "agree"}, "in_rev-vdW-DF2": {"bonded": "Al to 4 Al and 1 Ta; Cl to 1 Al (×4)", "bonds_to_the_slab_Å": {"Al1–Ta(s)": [2.76], "Al1–Al(s)": [2.96, 2.96, 2.96, 2.96], "Cl2–Al(s)": [2.36], "Cl3–Al(s)": [2.36], "Cl4–Al(s)": [2.35], "Cl5–Al(s)": [2.35]}, "own_bonds_Å": {"Al1–Cl2": 2.42, "Al1–Cl3": 2.42, "Al1–Cl4": 2.43, "Al1–Cl5": 2.43}, "bader_charge_e": -1.87, "bader_charges_e": {"Al1": 1.53, "Cl2": -0.85, "Cl3": -0.85, "Cl4": -0.85, "Cl5": -0.85}, "work_function_eV": {"clean": 4.01, "with_it": 4.58}, "d_band_centre_of_the_bonded_atoms_when_clean_eV": 0.47, "largest_move_of_a_slab_atom_Å": 0.1, "poses_and_their_eV_above_it_on_the_structures_mesh": [["Al to 4 Al and 1 Ta; Cl to 1 Al (×4)", 0.0], ["Cl to 1 Al (×2)", 0.63]], "structure_Å": "Al1 0.00 0.00 1.55; Cl2 -1.58 1.64 2.38; Cl3 1.58 -1.64 2.38; Cl4 -1.58 -1.64 2.38; Cl5 1.58 1.64 2.38; Ta(s) 0.00 0.00 -1.21; Al(s) 1.41 -2.15 0.09; Al(s) -1.41 2.15 0.09; Al(s) -1.41 -2.15 0.09; Al(s) 1.41 2.15 0.09"}, "run_times": ["a search for a fragment's poses with the learned potential PET-MAD (89 atoms): 379 s on 16 vCPUs (AMD EPYC).", "relaxations with a learned potential, and not DFT (89 atoms): 22 s on one shared H100.", "rev-vdW-DF2 relaxation of a slab, 3 runs (84 to 89 atoms): 35 to 180 s each on 16 vCPUs (AMD EPYC, Intel Xeon).", "rev-vdW-DF2 single point on a slab, with a search for lower electronic states, 3 runs (84 to 89 atoms): 17 to 331 s each on 16 vCPUs (AMD EPYC, Intel Xeon).", "r²SCAN+rVV10 single point on a slab, with a search for lower electronic states, 2 runs (84 to 89 atoms): 101 to 131 s each on 16 vCPUs (AMD EPYC).", "optB88-vdW single point on a slab, with a search for lower electronic states, 2 runs (84 to 89 atoms): 38 to 79 s each on 16 vCPUs (AMD EPYC, Intel Xeon).", "RPBE single point on a slab, with a search for lower electronic states, 2 runs (84 to 89 atoms): 43 to 57 s each on 16 vCPUs (AMD EPYC, Intel Xeon).", "rev-vdW-DF2 force constants of an adsorbate by finite differences in the DFT code (89 atoms): 479 s on 16 vCPUs (AMD EPYC)."]}